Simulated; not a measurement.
{"series": "Binding of L, with a charge of −1, to give Hf(IV) with 6 × L, at a net charge of −2", "what_changes": "the ligand L", "about": "These values are gathered from the members' own records, and the series may have further members that aren't given here. A pair of members is compared in the methods that have both. The methods disagree on it if two put it in opposite orders, each by more than any stated margin, and it's otherwise too close to tell if one is within that margin. Signs are counted likewise. A percentage is null where the mean size is within the margin. Agreement between methods doesn't show that they're right.", "quantities": [{"quantity": "log₁₀ K of binding, with 12 outer waters", "methods_and_checks": ["Single points in def2-TZVPD and SMD water, with any CCSD(T) in a local approximation (DLPNO) and near its basis limit, on B3LYP-D4's structures and vibrations of the lowest forms that a learned potential proposed, at 25 °C. Any CCSD(T) has ωB97M-V's outer waters. All methods share their arrangements, which scatter by about 6 kJ/mol a solute, so small differences between members may be chance. Against 553 binding constants that were measured, or follow from measured constants, ωB97M-V's values with 12 outer waters were 2.5 powers of ten off on average (50% of their mean size), with a mean error of +1.8. The other methods' average misses were: PBE0-D3(BJ) 3.3, r²SCAN-D4 2.9, CCSD(T) 2.5 (on 131). Between like-charged cases that differ only in the ion or the ligand, the 2741 changes were off by 67% of their measured mean size, and 92% of the 1754 of a power of ten or more had the right sign. Within one oxidation state, the 2708 changes were off by 67% of their measured mean size, and 92% of the 1736 of a power of ten or more had the right sign. The check of ωB97M-V, whose marks were 2 powers of ten, 50% and 85%, was missed."], "members": [{"member": "chloride, as Cl⁻", "note": "[HfCl₅(H₂O)]⁻ + Cl⁻ ⇌ [HfCl₆]²⁻ + H₂O.", "ωB97M-V": -6.3, "PBE0-D3(BJ)": -6.9, "r²SCAN-D4": -8.2, "CCSD(T)": -5.8}, {"member": "fluoride, as F⁻", "note": "[HfF₅(H₂O)₂]⁻ + F⁻ ⇌ [HfF₆]²⁻ + 2 H₂O.", "ωB97M-V": 2.1, "PBE0-D3(BJ)": 4.1, "r²SCAN-D4": 1.9, "CCSD(T)": 3.9}], "agreement": {"margin": 0.5, "all methods": {"on_each_member's_sign": {"agree": 2, "disagree": 0}, "on_each_pair's_order": {"agree": 1, "disagree": 0}}, "PBE0-D3(BJ) against ωB97M-V": {"on_each_member's_sign": {"agree": 2, "disagree": 0}, "on_each_pair's_order": {"agree": 1, "disagree": 0}, "mean_difference": 0.7, "mean_absolute_difference_as_percent_of_the_mean_size": 31.0, "mean_absolute_difference_in_changes_between_members_as_percent_of_their_mean_size": 31.0}, "r²SCAN-D4 against ωB97M-V": {"on_each_member's_sign": {"agree": 2, "disagree": 0}, "on_each_pair's_order": {"agree": 1, "disagree": 0}, "mean_difference": -1.05, "mean_absolute_difference_as_percent_of_the_mean_size": 25.0, "mean_absolute_difference_in_changes_between_members_as_percent_of_their_mean_size": 20.2}, "CCSD(T) against ωB97M-V": {"on_each_member's_sign": {"agree": 2, "disagree": 0}, "on_each_pair's_order": {"agree": 1, "disagree": 0}, "mean_difference": 1.15, "mean_absolute_difference_as_percent_of_the_mean_size": 27.4, "mean_absolute_difference_in_changes_between_members_as_percent_of_their_mean_size": 15.5}}}, {"quantity": "log₁₀ K of binding, with no outer waters", "methods_and_checks": ["Single points in def2-TZVPD and SMD water, with any CCSD(T) in a local approximation (DLPNO) and near its basis limit, on B3LYP-D4's structures and vibrations of the lowest forms that a learned potential proposed, at 25 °C. Each species' form was chosen by ωB97M-V, allowing for outer waters, and so needn't be its lowest without them, or in another method. Against 553 binding constants that were measured, or follow from measured constants, ωB97M-V's values with no outer waters were 9.3 powers of ten off on average (185% of their mean size), with a mean error of +9.3. The other methods' average misses were: PBE0-D3(BJ) 10.0, r²SCAN-D4 10.1, LC-ωPBE-D3(BJ) 10.4, CCSD(T) 9.1 (on 188). Between like-charged cases that differ only in the ion or the ligand, the 2741 changes were off by 121% of their measured mean size, and 93% of the 1754 of a power of ten or more had the right sign. Within one oxidation state, the 2708 changes were off by 120% of their measured mean size, and 93% of the 1736 of a power of ten or more had the right sign. The check of ωB97M-V, whose marks were 2 powers of ten, 50% and 85%, was missed."], "members": [{"member": "chloride, as Cl⁻", "note": "[HfCl₅(H₂O)]⁻ + Cl⁻ ⇌ [HfCl₆]²⁻ + H₂O.", "ωB97M-V": 4.7, "PBE0-D3(BJ)": 5.0, "r²SCAN-D4": 4.6, "LC-ωPBE-D3(BJ)": 5.2, "CCSD(T)": 5.2}, {"member": "fluoride, as F⁻", "note": "[HfF₅(H₂O)₂]⁻ + F⁻ ⇌ [HfF₆]²⁻ + 2 H₂O.", "ωB97M-V": 19.9, "PBE0-D3(BJ)": 21.1, "r²SCAN-D4": 20.3, "LC-ωPBE-D3(BJ)": 20.8, "CCSD(T)": 21.7}], "agreement": {"margin": 0.5, "all methods": {"on_each_member's_sign": {"agree": 2, "disagree": 0}, "on_each_pair's_order": {"agree": 1, "disagree": 0}}, "PBE0-D3(BJ) against ωB97M-V": {"on_each_member's_sign": {"agree": 2, "disagree": 0}, "on_each_pair's_order": {"agree": 1, "disagree": 0}, "mean_difference": 0.75, "mean_absolute_difference_as_percent_of_the_mean_size": 6.1, "mean_absolute_difference_in_changes_between_members_as_percent_of_their_mean_size": 5.9}, "r²SCAN-D4 against ωB97M-V": {"on_each_member's_sign": {"agree": 2, "disagree": 0}, "on_each_pair's_order": {"agree": 1, "disagree": 0}, "mean_difference": 0.15, "mean_absolute_difference_as_percent_of_the_mean_size": 2.0, "mean_absolute_difference_in_changes_between_members_as_percent_of_their_mean_size": 3.3}, "LC-ωPBE-D3(BJ) against ωB97M-V": {"on_each_member's_sign": {"agree": 2, "disagree": 0}, "on_each_pair's_order": {"agree": 1, "disagree": 0}, "mean_difference": 0.7, "mean_absolute_difference_as_percent_of_the_mean_size": 5.7, "mean_absolute_difference_in_changes_between_members_as_percent_of_their_mean_size": 2.6}, "CCSD(T) against ωB97M-V": {"on_each_member's_sign": {"agree": 2, "disagree": 0}, "on_each_pair's_order": {"agree": 1, "disagree": 0}, "mean_difference": 1.15, "mean_absolute_difference_as_percent_of_the_mean_size": 9.3, "mean_absolute_difference_in_changes_between_members_as_percent_of_their_mean_size": 8.6}}}, {"quantity": "the product's shortest bond from the centre to that ligand, in Å", "methods_and_checks": ["B3LYP-D4 in C-PCM water, with no outer waters. Each species' form was chosen by ωB97M-V, allowing for outer waters, and so needn't be its lowest without them, or in another method."], "members": [{"member": "chloride, as Cl⁻", "note": "In [HfCl₆]²⁻.", "B3LYP-D4": 2.498}, {"member": "fluoride, as F⁻", "note": "In [HfF₆]²⁻.", "B3LYP-D4": 2.032}]}]}